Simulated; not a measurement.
{"formula": "Hf8FeZn2", "space_group": "C2/m", "property": "relaxed structure and formation energy", "method": {"name": "r²SCAN", "program": "dft", "known_error": "On magnetic metals in our tests, it missed measured formation enthalpies by 0.08 eV per atom and volumes by 2% on average. Its competing phases and elements may have used any of our builds. Put on one zero, their energies agreed within 0.13 meV per atom in nine of ten, but about one magnetic run in fifty ended in another state."}, "notes": ["A learned potential took the relaxation's first steps, and DFT finished it. No distortion of lower symmetry was looked for, except any that an order of spins or orbitals brings, so the crystal may be unstable against one.", "The values with spin–orbit coupling rest on a further run, with no atom moved and the spins started along c. All the others leave it out.", "The hull is built from a list of measured and predicted phases of these elements, in the same method. Most of those were relaxed by a learned potential and then loosely by DFT, which in a few left the potential's cell as it was.", "In our tests the cohesive energies of 22 transition metals missed by 0.4 eV per atom on average, and a compound carries its elements' errors in proportion.", "The states at the Fermi level are averaged over about 0.1 eV.", "A label such as Hf1 counts that element's sites, in the structure's order.", "The formation energy is relative to hcp Hf, ferromagnetic bcc Fe and hcp Zn.", "Our list of phases has no other structure of this formula, so none was compared.", "r²SCAN puts the magnetic metals Cr, Fe and Co too low in energy beside many of their compounds, so one that has been made can seem unstable, most of all where that element is among its competing phases. In our tests, the formation energies of CoSb, Co₂P, Zr₂Co, HfCo₂, FeGe, FeSi and Cr₃Si lay about 0.1 to 0.2 eV per atom above measured ones, but those of Pt's alloys with Cr or Fe (CrPt₃, FePt, FePt₃ and Fe₃Pt) lay about as far below.", "r²SCAN can give a metal moments that are too large, or that the real one lacks, and can choose the wrong order."], "caution": "Some of these results are doubtful; see the notes after them.", "structure": {"cell": {"a": 15.729, "b": 4.638, "c": 5.913, "beta": 93.67}, "sites": [["Hf", "4i", 0.0894, 0, 0.4295], ["Hf", "4i", 0.166, 0, 0.9121], ["Hf", "4i", 0.2925, 0, 0.4024], ["Hf", "4i", 0.4698, 0, 0.2471], ["Fe", "2a", 0, 0, 0], ["Zn", "4i", 0.3474, 0, 0.8496]], "relaxed_in": "r²SCAN", "before_relaxation": {"source": "a calculated one from the Alexandria database", "space_group": "C2/m", "cell": {"a": 15.742, "b": 4.654, "c": 5.923, "beta": 93.17}, "sites": [["Hf", "4i", 0.0898, 0, 0.433], ["Hf", "4i", 0.16, 0, 0.9163], ["Hf", "4i", 0.2924, 0, 0.3947], ["Hf", "4i", 0.4718, 0, 0.2458], ["Fe", "2a", 0, 0, 0], ["Zn", "4i", 0.3412, 0, 0.8442]]}}, "values": {"formation_energy_eV_per_atom": -0.066, "energy_above_hull_meV_per_atom": 79, "cohesive_energy_eV_per_atom": 5.38, "band_gap_eV": 0.0, "states_at_fermi_level_per_eV_per_atom": 0.59, "unenhanced_sommerfeld_coefficient_mJ_per_K2_per_mol_of_atoms": 1.4, "density_g_per_cm3": 12.45, "volume_Å3_per_atom": 19.57, "magnetic_order": "ferromagnetic", "kind_of_order_is_decided_in_this_method": false, "net_moment_μB_per_formula_unit": 0.59, "formation_energy_with_spin_orbit_eV_per_atom": -0.069, "band_gap_with_spin_orbit_eV": 0.0, "states_at_fermi_level_with_spin_orbit_per_eV_per_atom": 0.59, "dimensions_of_bonding": 3, "is_polar": false, "nearest_neighbours_Å": {"Hf–Fe": 2.69, "Hf–Zn": 2.73}, "neighbours": {"Hf1": "1 Fe at 2.82 Å, 10 Hf at 2.99 to 3.36 Å and 2 Zn at 3.05 Å", "Hf2": "1 Fe at 2.69 Å, 3 Zn (2 at 2.73 and 1 at 2.90 Å) and 10 Hf at 3.02 to 3.72 Å", "Hf3": "1 Zn at 2.73 Å and 10 Hf at 2.95 to 3.72 Å [3 more Zn at 3.43 to 3.47 Å]", "Hf4": "2 Fe at 2.80 Å, 2 Zn at 2.94 and 2.97 Å and 9 Hf at 2.99 to 3.25 Å", "Fe": "8 Hf (2 at 2.69, 4 at 2.80 and 2 at 2.82 Å) [cube]", "Zn": "8 Hf at 2.73 to 3.05 Å"}, "shortest_distances_of_other_pairs_Å": {"Fe–Zn": 3.41}, "lowest_mixture_of_other_formulas": [{"formula": "Hf2Zn", "space_group": "I4/mmm", "share_of_atoms": 0.545, "formation_energy_eV_per_atom": -0.202, "structure_is_from": "the Materials Project"}, {"formula": "Hf", "share_of_atoms": 0.318}, {"formula": "HfFe2", "space_group": "Fd-3m", "share_of_atoms": 0.136, "formation_energy_eV_per_atom": -0.256, "structure_is_from": "the Materials Project"}], "energy_above_that_mixture_meV_per_atom": 79}, "notes_on_the_results": {"notes": ["The magnetic order is undecided, since the lowest states are too close to rank with confidence."]}, "run_times": {"relaxation_and_ground_state": ["The learned potential PET-OMat, first guess at the structure, which DFT may not use (11 atoms): 6 s on 4 vCPUs (AMD EPYC).", "r²SCAN single point, 2 runs (11 atoms): 25 s (162 k-points, light settings) and 55 s (48 k-points, spin-polarised) on 4 vCPUs (Intel Xeon).", "r²SCAN single point, 19 runs (spin-polarised): from 14 s (11 atoms, 192 k-points, light settings) to 5.3 min (44 atoms, 120 k-points) on 16 vCPUs, summing to 23 min.", "r²SCAN relaxation (11 atoms, 192 k-points, spin-polarised, 7 steps): 73 s on 16 vCPUs (Intel Xeon).", "r²SCAN single point with band energies (11 atoms, 480 k-points, bands at 316 k-points, spin-polarised): 2.2 min on 16 vCPUs (Intel Xeon).", "r²SCAN single point with density of states (11 atoms, 100 k-points, 800-point k-mesh for the density of states, spin-polarised): 25 s on 16 vCPUs (AMD EPYC).", "r²SCAN+SOC single point with density of states (11 atoms, 100 k-points, 800-point k-mesh for the density of states): 2.1 min on 16 vCPUs (Intel Xeon).", "Together these used 7.7 vCPU-hours."]}}